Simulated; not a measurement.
{"formula": "CuPF6", "space_group": "Fm-3m", "property": "spin–orbit splittings at the band edges", "method": {"name": "r²SCAN with spin–orbit coupling", "program": "dft", "known_error": "In our tests on 11 semiconductors with no atom heavier than tellurium, r²SCAN's split-off energies were typically 5% under the measured ones (in Carrier and Wei, arXiv:cond-mat/0403409), while its gaps are usually too narrow, and its spin splittings have had only one test against measurement (Sakano et al., arXiv:1205.3005)."}, "notes": ["The bands, and so the gap, were made self-consistent with spin–orbit coupling, with no atom moved.", "The crystal has an inversion, which with time reversal keeps every level twofold, so no band's spins are split.", "Coordinates of k are in the reciprocal axes of the conventional cell.", "The remaining notes are on the crystal's structure and ground state.", "r²SCAN puts Cu's and Ag's filled d levels too high, so such a compound's gap is typically 1 to 2 eV too narrow, and can close."], "values": {"r²SCAN_gap_without_the_coupling_eV": 1.37, "r²SCAN_gap_with_the_coupling_eV": 1.34, "valence_top_at": "near k = (0.83, 0, 0)", "conduction_bottom_at": "Γ", "valence_spin_splitting_meV": 0, "valence_spin_splitting_coefficient_α_eV_Å": 0, "conduction_spin_splitting_meV": 0, "conduction_spin_splitting_coefficient_α_eV_Å": 0}, "structure": {"cell": {"a": 7.663}, "sites": [["Cu", "4a", 0, 0, 0], ["P", "4b", 0.5, 0.5, 0.5], ["F", "24e", 0.2886, 0, 0]], "relaxed_in": "r²SCAN", "starting_structure": "a calculated one from the Alexandria database"}, "ground_state": {"method": "r²SCAN", "program": "dft", "energy_above_hull_meV_per_atom": 106, "magnetic_order": "none"}, "notes_on_the_results": {"notes": ["Without the coupling, neither edge is a threefold level that lies clear of the other bands, so no split-off energy is given."]}, "run_times": {"this_property": ["r²SCAN+SOC single point with band energies (8 atoms, 5×5×5 k-mesh, with a search for the band edges over many further k-points): 3 s on 16 vCPUs (Intel Xeon)."]}}